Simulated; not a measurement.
{"formula": "AgTa3O8", "space_group": "P2_1/c", "property": "relaxed structure and formation energy", "method": {"name": "r²SCAN", "program": "dft", "known_error": "On oxides and halides in our tests, it missed measured formation enthalpies by 0.07 eV per atom and volumes by 1% on average. Its competing phases and elements may have used any of our builds. Put on one zero, their energies agreed within 0.13 meV per atom in nine of ten, but about one magnetic run in fifty ended in another state."}, "notes": ["A learned potential took the relaxation's first steps, and DFT finished it. No distortion of lower symmetry was looked for, except any that an order of spins or orbitals brings, so the crystal may be unstable against one.", "The values with spin–orbit coupling rest on a further run, with no atom moved. All the others leave it out.", "The hull is built from a list of measured and predicted phases of these elements, in the same method. Most of those were relaxed by a learned potential and then loosely by DFT, which in a few left the potential's cell as it was.", "In our tests the cohesive energies of 22 transition metals missed by 0.4 eV per atom on average, and a compound carries its elements' errors in proportion.", "A label such as Ta1 counts that element's sites, in the structure's order.", "The formation energy is relative to fcc Ag, bcc Ta and O₂ molecules.", "The relaxed crystal is itself among the listed phases, one from the Materials Project.", "r²SCAN puts Cu's and Ag's filled d levels too high, so such a compound's gap is typically 0.8 to 1.5 eV too narrow, and can close."], "structure": {"cell": {"a": 7.689, "b": 5.195, "c": 15.689, "beta": 107.27}, "sites": [["Ag", "4e", 0.2252, 0.2387, 0.0762], ["Ta", "4e", 0.0031, 0.7325, 0.1656], ["Ta", "4e", 0.2603, 0.736, 0.4174], ["Ta", "4e", 0.4937, 0.7393, 0.1666], ["O", "4e", 0.0264, 0.5401, 0.4022], ["O", "4e", 0.0768, 0.5955, 0.7818], ["O", "4e", 0.1445, 0.0411, 0.4415], ["O", "4e", 0.2299, 0.642, 0.1571], ["O", "4e", 0.2867, 0.0896, 0.8437], ["O", "4e", 0.3697, 0.6437, 0.5355], ["O", "4e", 0.435, 0.0603, 0.2235], ["O", "4e", 0.4508, 0.5781, 0.8901]], "relaxed_in": "r²SCAN", "before_relaxation": {"source": "a calculated one from the Alexandria database", "space_group": "P2_1/c", "cell": {"a": 7.774, "b": 5.248, "c": 15.878, "beta": 107}, "sites": [["Ag", "4e", 0.2295, 0.2398, 0.0775], ["Ta", "4e", 0.0024, 0.7352, 0.1658], ["Ta", "4e", 0.2586, 0.7385, 0.4172], ["Ta", "4e", 0.4921, 0.7412, 0.1658], ["O", "4e", 0.0251, 0.5447, 0.4011], ["O", "4e", 0.0747, 0.5919, 0.7811], ["O", "4e", 0.1442, 0.0453, 0.4408], ["O", "4e", 0.2288, 0.6458, 0.1569], ["O", "4e", 0.2894, 0.0874, 0.8451], ["O", "4e", 0.3672, 0.6473, 0.5349], ["O", "4e", 0.4383, 0.0586, 0.2253], ["O", "4e", 0.4488, 0.5757, 0.8898]]}}, "values": {"formation_energy_eV_per_atom": -2.727, "energy_above_hull_meV_per_atom": 14, "cohesive_energy_eV_per_atom": 6.85, "band_gap_eV": 2.62, "gap_is_direct": false, "least_direct_gap_eV": 2.71, "density_g_per_cm3": 8.64, "volume_Å3_per_atom": 12.47, "magnetic_order": "none", "formation_energy_with_spin_orbit_eV_per_atom": -2.722, "band_gap_with_spin_orbit_eV": 2.53, "least_direct_gap_with_spin_orbit_eV": 2.61, "dimensions_of_bonding": 3, "is_polar": false, "nearest_neighbours_Å": {"Ta–O": 1.85, "Ag–O": 2.3}, "neighbours": {"Ag": "6 O at 2.30 to 2.57 Å [AgO₆ octahedron, uneven bonds, angles 69 to 110°; 1 more O at 3.07 Å]", "Ta1 and Ta2": "6 O (5 at 1.85 to 2.09 and 1 at 2.35 to 2.38 Å) [TaO₆ octahedron, uneven bonds, angles 71 to 105°]", "Ta3": "6 O at 1.89 to 2.08 Å [TaO₆ octahedron, uneven bonds, angles 81 to 106°]", "O1 and O3": "2 Ta at 1.90 to 2.02 Å (115 to 116° apart) and 1 Ag at 2.30 to 2.32 Å", "O2 and O5": "3 Ta (2 at 1.96 to 2.09 and 1 at 2.35 to 2.38 Å, the nearest two 130 to 135° apart)", "O4, O7 and O8": "2 Ta at 1.85 to 2.05 Å (141 to 150° apart) and 1 Ag at 2.44 to 2.57 Å", "O6": "2 Ta at 1.86 and 2.08 Å (148° apart) and 1 Ag at 2.45 Å"}, "shortest_distances_of_other_pairs_Å": {"Ta–Ta": 3.3, "Ag–Ta": 3.36}, "lowest_mixture_of_other_formulas": [{"formula": "Ag2Ta4O11", "space_group": "R-3c", "share_of_atoms": 0.708, "formation_energy_eV_per_atom": -2.598, "structure_is_from": "the Materials Project"}, {"formula": "Ta2O5", "space_group": "C2/c", "share_of_atoms": 0.292, "formation_energy_eV_per_atom": -3.09, "structure_is_by_analogy": true}], "energy_above_that_mixture_meV_per_atom": 14}, "notes_on_the_results": {"notes": ["Through its 6 O, Ag shares edges with 2 Ta, and corners with 8 Ta. Through its 6 O, Ta1 shares edges with 2 Ta, and corners with 3 Ag and 5 Ta (Ta–O–Ta 127 to 150°). Through its 6 O, Ta2 shares edges with 2 Ta, and corners with 4 Ag and 4 Ta (Ta–O–Ta 127 to 148°). Through its 6 O, Ta3 shares edges with 2 Ag, and corners with 1 Ag and 7 Ta (Ta–O–Ta 129 to 150°).", "Another structure of this formula, one from the Materials Project in space group Ibam, lies 4 meV per atom below the crystal, which counts as a tie, and its volume is about 11% smaller.", "No moments survive from a start with parallel spins.", "The band gap is indirect, from the zone-boundary point k = (0.5, 0.5, −0.5) to a point near k = (0.47, 0.07, −0.63). The least direct gap lies at a point near k = (0.33, 0.2, −0.33). Here k is in the reciprocal axes of the conventional cell."]}, "run_times": {"relaxation_and_ground_state": ["The learned potential PET-MAD, first guess at the structure, which DFT may not use (48 atoms): 23 s on 4 vCPUs (AMD EPYC).", "r²SCAN single point, 2 runs (48 atoms): 13 s (18 k-points, spin-polarised) and 21 s (72 k-points) on 16 vCPUs (AMD EPYC).", "r²SCAN single point (48 atoms, 12 k-points): 16 s on 4 vCPUs (AMD EPYC).", "r²SCAN relaxation (48 atoms, 18 k-points, 6 steps): 19 s on 16 vCPUs (AMD EPYC).", "r²SCAN single point with band energies, 3 runs (48 atoms, 18 k-points): from 11 s (bands at 8 k-points) to 32 s (bands at 61 k-points) on 16 vCPUs (AMD EPYC), summing to 59 s.", "r²SCAN+SOC single point with band energies (48 atoms, 12 k-points, bands at 14 k-points): 50 s on 16 vCPUs (AMD EPYC).", "Together these used 46 vCPU-minutes."]}}